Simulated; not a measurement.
{"formula": "Ca3GeO4Cl2", "space_group": "Pnma", "property": "Bader charges", "method": {"name": "r²SCAN, with Bader's analysis of the density", "program": "our DFT code", "known_error": "In our tests on over 100 crystals, our DFT code's and VASP's mean charges of an element differed by 0.01 e in the median, and by about 0.3 e at most, in perchlorates, where our DFT code's match a calculation with all the electrons."}, "notes": ["A Bader charge is not an oxidation state: in a salt it's usually smaller, and in an alloy it also counts how the atoms share the space.", "Our own script averages the atoms' charges, and gives any maximum of the density on a bond between two like atoms of a non-metal or metalloid to those atoms.", "The remaining notes are on the crystal's structure and ground state.", "The gap in r²SCAN is typically 20 to 30% too narrow, by our tests."], "values": {"mean_charges_e": {"Ca": 1.62, "Ge": 2.38, "O": -1.4, "Cl": -0.83}, "mean_basin_volumes_Å3": {"Ca": 12.7, "Ge": 8.3, "O": 16.4, "Cl": 30.0}}, "structure": {"cell": {"a": 11.614, "b": 10.354, "c": 5.721}, "sites": [["Ca", "4c", 0.0395, 0.25, 0.1006], ["Ca", "8d", 0.165, 0.5807, 0.3831], ["Ge", "4c", 0.2781, 0.25, 0.3216], ["O", "4c", 0.3353, 0.25, 0.6046], ["O", "4c", 0.3973, 0.25, 0.1275], ["O", "8d", 0.1963, 0.1177, 0.222], ["Cl", "8d", 0.0713, 0.0676, 0.7474]], "relaxed_in": "r²SCAN", "starting_structure": "a measured one from the Crystallography Open Database"}, "ground_state": {"method": "r²SCAN", "program": "our DFT code", "energy_above_hull_meV_per_atom": 4, "magnetic_order": "none"}, "run_times": {"this_property": ["Our DFT code, r²SCAN single point with Bader charges (40 atoms, 60 k-points): 22 s on 16 vCPUs (AMD EPYC)."]}}